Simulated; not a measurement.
{"series": "The ions of TaF3Clₙ, in the gas", "what_changes": "the number of Cl ligands, n", "about": "These values are gathered from the members' own records, and the series may have further members that aren't given here. A pair of members is compared in the methods that have both. The methods disagree on it if two put it in opposite orders, each by more than any stated margin, and it's otherwise too close to tell if one is within that margin. Signs are counted likewise. A percentage is null where the mean size is within the margin. Agreement between methods doesn't show that they're right.", "quantities": [{"quantity": "the vertical ionisation energy, in eV", "methods_and_checks": ["Single points in PySCF, in a triple-zeta basis with diffuse functions (quadruple zeta for CCSD(T)), on ωB97X-D3(BJ) structures, with a shared spin–orbit shift and, unless the value is vertical, zero-point energy. A member may never have been made. The check that follows covers only the members that are marked as within it. On 24 measured vertical ionisation energies of transition metals' compounds (d⁰ and d¹⁰ halides and oxides, metallocenes and two carbonyls), ωB97M-V is off by a mean of 0.22 eV (2.3%), which passes the limit of 5% that was set beforehand, as do its trends."], "members": [{"member": "TaF3", "ωB97M-V": 8.4, "PBE0-D3(BJ)": 8.23, "r²SCAN-D4": 8.09, "B2GP-PLYP-D3(BJ)": 8.29, "CCSD(T)": 8.35}, {"member": "TaF3Cl", "ωB97M-V": 8.74, "PBE0-D3(BJ)": 8.69, "r²SCAN-D4": 8.58, "B2GP-PLYP-D3(BJ)": 8.59, "CCSD(T)": 8.62}, {"member": "TaF3Cl2", "ωB97M-V": 12.7, "PBE0-D3(BJ)": 12.29, "r²SCAN-D4": 11.96, "B2GP-PLYP-D3(BJ)": 12.66, "CCSD(T)": 12.73}], "agreement": {"margin": 0.05, "all methods": {"on_each_member's_sign": {"agree": 3, "disagree": 0}, "on_each_pair's_order": {"agree": 3, "disagree": 0}}, "PBE0-D3(BJ) against ωB97M-V": {"on_each_member's_sign": {"agree": 3, "disagree": 0}, "on_each_pair's_order": {"agree": 3, "disagree": 0}, "mean_difference": -0.21, "mean_absolute_difference_as_percent_of_the_mean_size": 2.1, "mean_absolute_difference_in_changes_between_members_as_percent_of_their_mean_size": 8.4}, "r²SCAN-D4 against ωB97M-V": {"on_each_member's_sign": {"agree": 3, "disagree": 0}, "on_each_pair's_order": {"agree": 3, "disagree": 0}, "mean_difference": -0.403, "mean_absolute_difference_as_percent_of_the_mean_size": 4.1, "mean_absolute_difference_in_changes_between_members_as_percent_of_their_mean_size": 13.5}, "B2GP-PLYP-D3(BJ) against ωB97M-V": {"on_each_member's_sign": {"agree": 3, "disagree": 0}, "on_each_pair's_order": {"agree": 3, "disagree": 0}, "mean_difference": -0.1, "mean_absolute_difference_as_percent_of_the_mean_size": 1.0, "mean_absolute_difference_in_changes_between_members_as_percent_of_their_mean_size": 2.6}, "CCSD(T) against ωB97M-V": {"on_each_member's_sign": {"agree": 3, "disagree": 0}, "on_each_pair's_order": {"agree": 3, "disagree": 0}, "mean_difference": -0.0467, "mean_absolute_difference_as_percent_of_the_mean_size": 0.7, "mean_absolute_difference_in_changes_between_members_as_percent_of_their_mean_size": 3.5}}}, {"quantity": "the adiabatic ionisation energy, in eV", "methods_and_checks": ["Single points in PySCF, in a triple-zeta basis with diffuse functions (quadruple zeta for CCSD(T)), on ωB97X-D3(BJ) structures, with a shared spin–orbit shift and, unless the value is vertical, zero-point energy. A member may never have been made. Each ion has the lowest form that any start reached. Other isomers weren't searched for, and may lie lower. The check that follows covers only the members that are marked as within it. On 23 measured adiabatic ionisation energies of transition metals' compounds (small oxides, carbonyls, Cp compounds and three monofluorides), ωB97M-V is off by a mean of 0.22 eV (2.9%), which passes the limit of 5% that was set beforehand, as do its trends."], "members": [{"member": "TaF3", "ωB97M-V": 8.29, "PBE0-D3(BJ)": 8.1, "r²SCAN-D4": 7.97, "B2GP-PLYP-D3(BJ)": 8.19, "CCSD(T)": 8.27}, {"member": "TaF3Cl", "ωB97M-V": 7.54, "PBE0-D3(BJ)": 7.47, "r²SCAN-D4": 7.4, "B2GP-PLYP-D3(BJ)": 7.44, "CCSD(T)": 7.49}, {"member": "TaF3Cl2", "ωB97M-V": 10.95, "PBE0-D3(BJ)": 10.78, "r²SCAN-D4": 10.75, "B2GP-PLYP-D3(BJ)": 10.96, "CCSD(T)": 11.04}], "agreement": {"margin": 0.05, "all methods": {"on_each_member's_sign": {"agree": 3, "disagree": 0}, "on_each_pair's_order": {"agree": 3, "disagree": 0}}, "PBE0-D3(BJ) against ωB97M-V": {"on_each_member's_sign": {"agree": 3, "disagree": 0}, "on_each_pair's_order": {"agree": 3, "disagree": 0}, "mean_difference": -0.143, "mean_absolute_difference_as_percent_of_the_mean_size": 1.6, "mean_absolute_difference_in_changes_between_members_as_percent_of_their_mean_size": 3.5}, "r²SCAN-D4 against ωB97M-V": {"on_each_member's_sign": {"agree": 3, "disagree": 0}, "on_each_pair's_order": {"agree": 3, "disagree": 0}, "mean_difference": -0.22, "mean_absolute_difference_as_percent_of_the_mean_size": 2.5, "mean_absolute_difference_in_changes_between_members_as_percent_of_their_mean_size": 5.3}, "B2GP-PLYP-D3(BJ) against ωB97M-V": {"on_each_member's_sign": {"agree": 3, "disagree": 0}, "on_each_pair's_order": {"agree": 3, "disagree": 0}, "mean_difference": -0.0633, "mean_absolute_difference_as_percent_of_the_mean_size": 0.8, "mean_absolute_difference_in_changes_between_members_as_percent_of_their_mean_size": 3.2}, "CCSD(T) against ωB97M-V": {"on_each_member's_sign": {"agree": 3, "disagree": 0}, "on_each_pair's_order": {"agree": 3, "disagree": 0}, "mean_difference": 0.00667, "mean_absolute_difference_as_percent_of_the_mean_size": 0.6, "mean_absolute_difference_in_changes_between_members_as_percent_of_their_mean_size": 4.1}}}, {"quantity": "the adiabatic electron affinity, in eV", "methods_and_checks": ["Single points in PySCF, in a triple-zeta basis with diffuse functions (quadruple zeta for CCSD(T)), on ωB97X-D3(BJ) structures, with a shared spin–orbit shift and, unless the value is vertical, zero-point energy. A member may never have been made. Each ion has the lowest form that any start reached. Other isomers weren't searched for, and may lie lower. The check that follows covers only the members that are marked as within it. On 36 measured adiabatic electron affinities of transition metals' compounds (mostly oxides and carbonyls, with only two halides), ωB97M-V is off by a mean of 0.20 eV (9.8%), which passes the limit of 12% that was set beforehand, as do its trends."], "members": [{"member": "TaF3", "ωB97M-V": 0.69, "PBE0-D3(BJ)": 0.75, "r²SCAN-D4": 0.76, "B2GP-PLYP-D3(BJ)": 0.73, "CCSD(T)": 0.76}, {"member": "TaF3Cl", "ωB97M-V": 2.0, "PBE0-D3(BJ)": 1.76, "r²SCAN-D4": 1.69, "B2GP-PLYP-D3(BJ)": 1.96, "CCSD(T)": 2.09}, {"member": "TaF3Cl2", "ωB97M-V": 2.05, "PBE0-D3(BJ)": 1.87, "r²SCAN-D4": 1.69, "B2GP-PLYP-D3(BJ)": 1.86, "CCSD(T)": 1.95}], "agreement": {"margin": 0.05, "all methods": {"on_each_member's_sign": {"agree": 3, "disagree": 0}, "on_each_pair's_order": {"agree": 2, "disagree": 1}}, "PBE0-D3(BJ) against ωB97M-V": {"on_each_member's_sign": {"agree": 3, "disagree": 0}, "on_each_pair's_order": {"agree": 2, "disagree": 0, "too_close_to_tell": 1}, "mean_difference": -0.12, "mean_absolute_difference_as_percent_of_the_mean_size": 10.1, "mean_absolute_difference_in_changes_between_members_as_percent_of_their_mean_size": 22.1}, "r²SCAN-D4 against ωB97M-V": {"on_each_member's_sign": {"agree": 3, "disagree": 0}, "on_each_pair's_order": {"agree": 2, "disagree": 0, "too_close_to_tell": 1}, "mean_difference": -0.2, "mean_absolute_difference_as_percent_of_the_mean_size": 15.6, "mean_absolute_difference_in_changes_between_members_as_percent_of_their_mean_size": 31.6}, "B2GP-PLYP-D3(BJ) against ωB97M-V": {"on_each_member's_sign": {"agree": 3, "disagree": 0}, "on_each_pair's_order": {"agree": 2, "disagree": 0, "too_close_to_tell": 1}, "mean_difference": -0.0633, "mean_absolute_difference_as_percent_of_the_mean_size": 5.7, "mean_absolute_difference_in_changes_between_members_as_percent_of_their_mean_size": 16.9}, "CCSD(T) against ωB97M-V": {"on_each_member's_sign": {"agree": 3, "disagree": 0}, "on_each_pair's_order": {"agree": 2, "disagree": 0, "too_close_to_tell": 1}, "mean_difference": 0.02, "mean_absolute_difference_as_percent_of_the_mean_size": 5.5, "mean_absolute_difference_in_changes_between_members_as_percent_of_their_mean_size": 14.0}}}, {"quantity": "the peak of the total cross section for ionisation by electrons, in Å²", "methods_and_checks": ["The binary-encounter-Bethe (BEB) model, on PySCF's Hartree–Fock orbitals with its threshold moved to DFT's ionisation energy, or on G₀W₀'s levels from ωB97X-D3(BJ). Both have core potentials beyond Ne. On 1 measured peak cross section of a transition metal's compound, BEB on Hartree–Fock's levels is off by 0.30 Å² (2.0%), but that is too few to judge."], "members": [{"member": "TaF3", "BEB on Hartree–Fock's levels": 6.88, "BEB on G₀W₀'s levels": 8.19}, {"member": "TaF3Cl", "BEB on Hartree–Fock's levels": 9.08, "BEB on G₀W₀'s levels": 10.8}, {"member": "TaF3Cl2", "BEB on Hartree–Fock's levels": 11.2, "BEB on G₀W₀'s levels": 13.3}], "agreement": {"BEB on G₀W₀'s levels against BEB on Hartree–Fock's levels": {"on_each_member's_sign": {"agree": 3, "disagree": 0}, "on_each_pair's_order": {"agree": 3, "disagree": 0}, "mean_difference": 1.71, "mean_absolute_difference_as_percent_of_the_mean_size": 18.9, "mean_absolute_difference_in_changes_between_members_as_percent_of_their_mean_size": 18.3}}}, {"quantity": "the mean static electronic polarisability, in Å³", "methods_and_checks": ["ωB97M-V without its VV10 term, in PySCF, with all electrons in x2c-TZVPPall and diffuse functions. The polarisability is the electronic part alone, from the dipole in small static fields. The check that follows covers only the members that are marked as within it. On 16 measured polarisabilities (of hydrides, halides, three metallocenes and OsO4), ωB97M-V is off by a mean of 0.31 Å³ (3.6%), which passes the limit of 6% that was set beforehand, as do its trends."], "members": [{"member": "TaF3", "ωB97M-V": 7.23}, {"member": "TaF3Cl", "ωB97M-V": 8.06}, {"member": "TaF3Cl2", "ωB97M-V": 10.2}]}]}